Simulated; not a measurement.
{"material": "amorphous SiO₂/largely crystalline HfO₂ with an oxide layer of 75% Sr and 25% Ta", "family": "dipole layers between amorphous silica and largely crystalline hafnia", "design": {"dopant": "Sr", "codopant": "Ta", "share": 25}, "added_cations_1e14_per_cm2": {"Sr": 5.44, "Ta": 1.81}, "method": "Learned potentials made this structure. NEP89 quenched the two films, and PET-MAD relaxed them, and then, with every mass set to 25 u, melted the middle of the stack at 5000 K, held it at 3200 K for 4.5 ps, cooled it to 1400 K in 9 ps and then to 100 K, and relaxed it. r²SCAN at 500 eV (PAW, Γ point, dipole correction) then relaxed it for up to 12 steps, towards 0.12 eV/Å. Atoms tagged 0 stayed where the potentials put them, and those tagged 2 moved as one body. The undoped stacks' and crystalline oxides' values were calculated beforehand in the DFT code, with the same PAW files. A threshold shift is the vacuum step of a blank, which is the same stack with a layer of HfO₂, less this stack's.", "check_against_measurements": "This method missed its check: for six elements, differences between mean shifts were 0.32 V off, where 0.25 was allowed and predicting no change gives 0.44. That supports a large change's direction, and not its size. The other quantities are unchecked. Measured with Sr alone, in other stacks: the most negative of five caps of unknown dose (Kirsch et al., Applied Physics Letters, 2008), whose shifts were 0.25 to 0.6 V in size (Sivasubramani et al., VLSI Symposium 2007).", "limits": "There is no silicon channel, gate metal or fixed charge, and the layer was put at the interface by hand. The potentials have no explicit long-range electrostatics. PET-MAD's energies favour large dipoles more than r²SCAN's do, so it probably exaggerates differences between layers. The slab's free faces can set its gap. The melt's height is fixed by an assumed volume for each oxide, which the added thickness mostly repeats.", "note": "This is one small glass. Its step scatters from glass to glass by 0.6 to 1.2 V, depending on the layer, so only the mean of many is a prediction. A state's shares are as the DFT code divides it among the atoms, and another division would give other shares.", "zero_of_the_shifts": "The blank only adds HfO₂ to HfO₂, which should shift nothing, yet its vacuum step lies 0.26 ± 0.05 V from that of the stack with no layer, for an unknown cause. So the zero of these shifts is unsure by about that much, and those from the blank were mostly more negative than the measured ones.", "threshold_shift_of_all_cells_V": {"mean": -0.908, "standard_error": 0.078, "cells": 128, "mean_from_the_stack_with_no_layer": -0.643}, "r2SCAN": {"vacuum_step_hafnia_less_silica_eV": -1.352, "slab_gap_eV": 3.878, "highest_filled_state_shares": {"Si": 0.04, "O": 0.95, "Hf": 0.0, "Ta": 0.0, "Sr": 0.01}, "lowest_empty_state_shares": {"Si": 0.0, "O": 0.39, "Hf": 0.6, "Ta": 0.0, "Sr": 0.0}, "threshold_shift_V": -0.74, "largest_force_left_eV_per_angstrom": 1.122, "dopants": {"Sr": {"effective_coordination_number": 5.48, "oxygen_bond_angstrom": 2.58, "share_of_its_oxygens_on_Si": 0.54, "share_of_its_oxygens_on_Hf": 0.46}, "Ta": {"effective_coordination_number": 4.41, "oxygen_bond_angstrom": 1.885, "share_of_its_oxygens_on_Si": 0.11, "share_of_its_oxygens_on_Hf": 0.67}}, "Si_O_Si_bridges": 44, "oxygens_on_one_Si": 9, "O_O_bonds": 0}, "structure_from_the_learned_potentials": {"cell_angstrom": [10.5, 10.5, 29.0], "elements": "Si O Si Si Si O O O O Si O O Si O O O O O Si O O Si O O Si Si O Si O Si O O O O Si O O Si O Si O O O Si Si O Si Si Si O Si O O O Si O O O O O O O O Si O O O O O Si O O O Hf Hf Hf Hf Hf Hf O Hf O Hf O O O O O Hf Hf O O O O Hf O O O Hf O O O O O Hf O O O O Hf Hf Hf Hf O O O O O O O O Hf O Hf O O O Hf O O O O Hf O O O O Hf O Hf O O Hf O O O Ta O O O O Sr O Ta O Sr O O Sr Sr Sr Sr O", "tags": "1111011000111011111000110010011000100100011110010011110001100100001101111212212111112121222112222111121212112122121122111121122111221122222212221111111111111111111", "positions_angstrom": [[10.002, 7.082, 11.481], [9.321, 10.316, 13.422], [6.12, 9.329, 10.981], [2.7, 7.928, 9.232], [8.864, 7.868, 6.224], [0.142, 0.701, 11.38], [0.547, 5.823, 10.945], [5.533, 2.681, 6.562], [7.373, 4.471, 5.922], [2.384, 2.802, 8.777], [1.406, 10.411, 13.568], [9.086, 3.752, 10.265], [4.113, 4.636, 11.54], [10.433, 10.126, 8.453], [3.243, 9.449, 9.061], [8.94, 1.34, 9.66], [9.43, 7.731, 10.072], [3.188, 1.611, 9.62], [8.059, 7.466, 9.288], [9.747, 3.645, 5.273], [7.304, 3.575, 8.366], [9.928, 2.061, 5.653], [2.547, 4.177, 11.337], [0.21, 8.448, 12.112], [4.35, 5.27, 8.682], [6.373, 3.944, 7.072], [2.642, 7.799, 10.872], [0.784, 9.171, 7.441], [3.167, 4.187, 8.563], [2.491, 2.801, 15.683], [0.237, 3.135, 11.876], [6.188, 0.344, 5.543], [8.029, 0.079, 7.388], [1.421, 7.861, 8.126], [0.947, 4.255, 10.902], [2.064, 2.247, 7.314], [4.922, 0.519, 7.896], [7.96, 0.568, 12.912], [10.311, 8.581, 6.304], [8.949, 4.845, 6.055], [3.718, 6.763, 8.761], [0.203, 6.156, 18.129], [5.089, 8.382, 11.756], [8.519, 4.479, 8.94], [4.114, 0.282, 9.246], [1.906, 10.106, 6.757], [2.13, 1.106, 6.181], [9.622, 2.075, 11.006], [5.07, 1.144, 6.396], [5.334, 5.141, 7.413], [3.681, 7.68, 12.165], [3.318, 8.062, 13.665], [7.187, 10.024, 11.954], [7.771, 5.857, 9.467], [7.746, 10.481, 5.783], [3.649, 1.097, 5.597], [9.071, 6.394, 5.549], [4.972, 4.938, 10.158], [4.84, 3.566, 12.424], [9.815, 1.931, 7.282], [0.899, 1.515, 5.182], [5.53, 1.018, 16.567], [9.45, 4.824, 7.612], [9.256, 0.728, 8.221], [8.181, 7.773, 7.709], [7.981, 8.925, 5.343], [1.994, 4.103, 14.854], [8.378, 1.955, 12.121], [8.751, 1.072, 5.066], [0.219, 10.037, 12.55], [6.857, 8.406, 9.863], [1.038, 3.318, 9.519], [1.883, 9.036, 19.792], [7.017, 9.1, 23.505], [5.256, 7.538, 18.603], [8.767, 6.516, 22.406], [5.265, 1.264, 22.404], [3.386, 5.106, 19.847], [5.265, 6.514, 22.407], [6.844, 5.909, 18.36], [8.778, 2.18, 18.617], [3.403, 6.37, 18.282], [6.816, 4.574, 19.825], [3.106, 3.369, 17.151], [1.764, 10.395, 23.875], [5.466, 7.13, 16.469], [0.02, 5.107, 21.927], [1.863, 3.763, 19.74], [0.016, 9.103, 23.506], [1.765, 6.514, 22.411], [0.013, 10.357, 21.922], [7.199, 8.44, 18.696], [1.672, 6.27, 20.316], [3.514, 10.352, 21.92], [0.016, 3.85, 23.508], [7.017, 2.377, 22.116], [1.764, 2.701, 23.931], [6.945, 3.059, 18.447], [8.737, 7.139, 18.305], [1.191, 2.023, 16.32], [10.052, 8.636, 18.689], [8.767, 7.952, 23.933], [7.097, 1.001, 14.192], [5.265, 10.393, 23.877], [6.881, 10.165, 19.829], [0.017, 7.633, 22.116], [8.511, 6.057, 16.496], [8.729, 3.714, 20.068], [8.764, 10.393, 23.881], [3.623, 10.22, 19.707], [8.767, 1.265, 22.406], [3.516, 9.1, 23.504], [0.161, 10.148, 19.857], [1.766, 7.954, 23.934], [7.501, 0.578, 18.172], [8.203, 9.659, 16.031], [7.018, 10.35, 21.92], [3.515, 7.626, 22.119], [5.568, 4.156, 16.515], [1.588, 8.52, 16.567], [5.219, 8.951, 20.127], [5.003, 2.595, 17.747], [0.015, 2.385, 22.113], [1.651, 2.216, 18.408], [10.392, 3.479, 18.223], [7.017, 7.627, 22.117], [8.763, 5.143, 23.878], [1.731, 7.671, 18.277], [8.784, 0.772, 20.292], [3.44, 1.194, 18.311], [5.266, 2.701, 23.93], [3.512, 5.1, 21.924], [0.031, 4.893, 19.767], [5.208, 6.223, 20.286], [7.013, 5.101, 21.922], [3.515, 2.378, 22.117], [5.264, 5.142, 23.88], [3.514, 3.849, 23.508], [8.767, 2.701, 23.933], [1.763, 1.266, 22.402], [0.036, 0.883, 18.309], [5.266, 7.952, 23.931], [7.016, 3.849, 23.506], [1.766, 5.144, 23.887], [3.369, 1.75, 14.877], [8.938, 6.37, 12.398], [6.63, 5.683, 16.158], [8.684, 2.115, 16.433], [8.864, 6.293, 20.138], [4.866, 3.756, 19.521], [3.836, 8.933, 18.065], [10.224, 4.298, 15.954], [6.513, 5.526, 14.354], [7.374, 0.752, 16.115], [1.741, 1.037, 20.25], [3.763, 5.822, 14.77], [5.209, 0.066, 10.407], [5.352, 0.972, 20.186], [2.628, 1.91, 12.595], [0.06, 10.272, 15.82], [3.525, 9.766, 15.533], [7.343, 4.611, 12.219], [4.026, 6.07, 12.31]]}, "structure_after_r2SCAN": {"cell_angstrom": [10.5, 10.5, 29.0], "elements": "Si O Si Si Si O O O O Si O O Si O O O O O Si O O Si O O Si Si O Si O Si O O O O Si O O Si O Si O O O Si Si O Si Si Si O Si O O O Si O O O O O O O O Si O O O O O Si O O O Hf Hf Hf Hf Hf Hf O Hf O Hf O O O O O Hf Hf O O O O Hf O O O Hf O O O O O Hf O O O O Hf Hf Hf Hf O O O O O O O O Hf O Hf O O O Hf O O O O Hf O O O O Hf O Hf O O Hf O O O Ta O O O O Sr O Ta O Sr O O Sr Sr Sr Sr O", "tags": "1111011000111011111000110010011000100100011110010011110001100100001101111212212111112121222112222111121212112122121122111121122111221122222212221111111111111111111", "positions_angstrom": [[9.738, 6.862, 11.538], [9.086, 10.016, 13.475], [5.948, 9.115, 10.9], [2.677, 7.91, 9.216], [8.864, 7.868, 6.224], [-0.027, 0.219, 11.416], [0.307, 5.681, 11.034], [5.533, 2.681, 6.562], [7.373, 4.471, 5.922], [2.384, 2.802, 8.777], [1.154, 10.173, 13.724], [9.256, 3.916, 10.223], [3.742, 4.508, 11.506], [10.433, 10.126, 8.453], [3.205, 9.437, 9.059], [8.949, 1.364, 9.663], [9.231, 7.696, 10.184], [3.17, 1.594, 9.617], [7.941, 7.433, 9.259], [9.747, 3.645, 5.273], [7.304, 3.575, 8.366], [9.928, 2.061, 5.653], [2.177, 4.073, 11.269], [0.036, 8.095, 12.341], [4.35, 5.27, 8.682], [6.373, 3.944, 7.072], [2.492, 7.732, 10.828], [0.784, 9.171, 7.441], [3.167, 4.187, 8.563], [1.81, 2.622, 15.745], [0.14, 2.725, 11.751], [6.188, 0.344, 5.543], [8.029, 0.079, 7.388], [1.421, 7.861, 8.126], [0.51, 4.057, 10.739], [2.064, 2.247, 7.314], [4.922, 0.519, 7.896], [7.741, 0.214, 12.853], [10.311, 8.581, 6.304], [8.949, 4.845, 6.055], [3.718, 6.763, 8.761], [-0.59, 5.349, 17.836], [4.95, 8.141, 11.692], [8.523, 4.511, 8.912], [4.087, 0.264, 9.238], [1.906, 10.106, 6.757], [2.13, 1.106, 6.181], [9.591, 1.581, 11.167], [5.07, 1.144, 6.396], [5.334, 5.141, 7.413], [3.499, 7.521, 12.131], [3.054, 8.05, 13.554], [7.177, 9.662, 11.779], [7.641, 5.83, 9.38], [7.746, 10.481, 5.783], [3.649, 1.097, 5.597], [9.071, 6.394, 5.549], [4.812, 4.937, 10.237], [4.435, 3.274, 12.212], [9.815, 1.931, 7.282], [0.899, 1.515, 5.182], [4.941, 0.388, 16.192], [9.45, 4.824, 7.612], [9.256, 0.728, 8.221], [8.181, 7.773, 7.709], [7.981, 8.925, 5.343], [1.266, 3.866, 14.893], [8.26, 1.62, 12.136], [8.751, 1.072, 5.066], [0.037, 9.683, 12.693], [6.615, 8.266, 9.691], [0.943, 3.24, 9.349], [1.214, 8.327, 19.353], [6.28, 8.311, 23.186], [4.55, 6.861, 18.299], [8.03, 5.727, 22.087], [4.528, 0.476, 22.084], [2.66, 4.313, 19.43], [4.528, 5.725, 22.088], [6.113, 5.217, 18.036], [8.031, 1.454, 18.354], [2.688, 5.784, 17.989], [6.039, 3.838, 19.474], [2.288, 3.058, 17.302], [1.027, 9.606, 23.555], [4.769, 6.568, 16.125], [-0.717, 4.319, 21.608], [1.072, 3.008, 19.646], [-0.721, 8.314, 23.187], [1.028, 5.726, 22.091], [-0.725, 9.568, 21.602], [6.509, 7.724, 18.447], [0.935, 5.535, 19.956], [2.777, 9.563, 21.6], [-0.721, 3.062, 23.188], [6.28, 1.589, 21.796], [1.026, 1.912, 23.612], [6.231, 2.36, 18.023], [7.985, 6.401, 18.034], [0.621, 1.566, 16.107], [9.377, 7.883, 18.345], [8.03, 7.163, 23.614], [6.653, 0.566, 13.961], [4.528, 9.604, 23.557], [6.143, 9.429, 19.529], [-0.72, 6.844, 21.796], [7.802, 5.443, 16.227], [7.937, 2.965, 19.788], [8.027, 9.605, 23.561], [2.954, 9.537, 19.338], [8.03, 0.476, 22.086], [2.779, 8.312, 23.185], [-0.533, 9.399, 19.545], [1.028, 7.166, 23.615], [6.811, -0.169, 17.87], [7.56, 8.932, 15.684], [6.281, 9.562, 21.601], [2.778, 6.838, 21.799], [4.845, 3.639, 16.181], [1.015, 7.554, 16.253], [4.476, 8.19, 19.868], [4.266, 2.017, 17.22], [-0.722, 1.596, 21.794], [0.931, 1.546, 18.233], [9.66, 2.724, 18.008], [6.28, 6.838, 21.797], [8.026, 4.354, 23.558], [0.874, 6.821, 18.056], [8.071, 0.006, 19.981], [2.716, 0.558, 17.908], [4.529, 1.912, 23.611], [2.775, 4.311, 21.605], [-0.738, 4.12, 19.513], [4.45, 5.437, 19.952], [6.276, 4.312, 21.603], [2.778, 1.589, 21.797], [4.527, 4.353, 23.561], [2.777, 3.06, 23.188], [8.03, 1.913, 23.614], [1.026, 0.478, 22.083], [-0.633, 0.146, 18.015], [4.529, 7.163, 23.611], [6.279, 3.06, 23.186], [1.028, 4.355, 23.567], [3.063, 1.81, 15.158], [8.574, 6.172, 12.346], [5.92, 5.124, 15.78], [8.115, 1.364, 16.212], [8.137, 5.554, 19.867], [4.172, 2.987, 19.18], [3.412, 8.449, 17.676], [9.392, 3.58, 15.703], [6.162, 4.901, 14.042], [6.784, 0.046, 15.853], [1.041, 0.268, 19.943], [2.526, 6.044, 14.907], [5.126, -0.043, 10.436], [4.625, 0.226, 19.889], [2.496, 1.864, 12.661], [-0.566, 9.459, 15.773], [2.935, 9.606, 15.457], [6.973, 4.491, 11.837], [3.665, 5.896, 12.372]]}, "run_times": ["melt and quench of 2 cells with the learned potential PET-MAD, 64 runs (163 atoms): 2,571 to 5,003 s each on 4 vCPUs (AMD EPYC, Intel Xeon).", "r²SCAN relaxation, 128 runs (163 atoms): 130 to 856 s each on 16 vCPUs (AMD EPYC, Intel Xeon).", "HSE06 single point, 4 runs (163 atoms): 419 to 709 s each on 16 vCPUs (AMD EPYC, Intel Xeon)."]}